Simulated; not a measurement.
{"formula": "LaPtBi2", "space_group": "P4/nmm", "property": "Bader charges", "method": {"name": "r²SCAN+rVV10, with Bader's analysis of the density", "program": "our DFT code", "known_error": "In our tests on over 100 crystals, our DFT code's and VASP's mean charges of an element differed by 0.01 e in the median, and by about 0.3 e at most, in perchlorates, where our DFT code's match a calculation with all the electrons."}, "notes": ["Sites are numbered by element in the order of the structure's list, and are given only where an element's atoms differ by 0.05 e or more.", "A Bader charge is not an oxidation state: in a salt it's usually smaller, and in an alloy it also counts how the atoms share the space.", "Our own script averages the atoms' charges, and gives any maximum of the density on a bond between two like atoms of a non-metal or metalloid to those atoms.", "Electrons between the atoms, as in an electride, count as an atom's unless the density has a maximum there.", "The values leave out spin–orbit coupling."], "structure": {"origin_choice": 2, "cell": {"a": 4.713, "c": 9.777}, "sites": [["La", "2c", 0.25, 0.25, 0.2304], ["Pt", "2a", 0.75, 0.25, 0], ["Bi", "2b", 0.75, 0.25, 0.5], ["Bi", "2c", 0.25, 0.25, 0.8429]], "relaxed_in": "r²SCAN+rVV10", "starting_structure": "a calculated one from the Alexandria database"}, "values": {"mean_charges_e": {"La": 1.52, "Pt": -1.0, "Bi": -0.26}, "charges_of_unlike_sites_e": {"Bi1": -0.56, "Bi2": 0.04}, "mean_basin_volumes_Å3": {"La": 22.6, "Pt": 23.0, "Bi": 31.5}}, "ground_state": {"method": "r²SCAN+rVV10", "program": "our DFT code", "energy_above_hull_meV_per_atom": 78, "magnetic_order": "none"}, "run_times": {"this_property": ["Our DFT code, r²SCAN+rVV10 single point with Bader charges (8 atoms, 432 k-points): 43 s on 4 vCPUs (Intel Xeon)."]}}